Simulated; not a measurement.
{"material": "amorphous Ti₀.₉Sn₀.₁O₁.₇₁N₀.₁₉ on GaN", "family": "amorphous insulators on GaN and silicon carbide", "design": {"channel": "GaN", "host": "Ti", "guest": "Sn", "share": 0.1, "nitrogen": 0.1}, "what": "one periodic stack of amorphous Ti₀.₉Sn₀.₁O₁.₇₁N₀.₁₉ and GaN(0001), with two interfaces", "formula": "Ga120Sn4Ti35H18N128O75", "method": "Quenched from the melt with the learned potential PET-MAD, and partly relaxed in r²SCAN with the channel's inner planes held. The barriers use this stack's line-up, HSE06 edges for the channel, and dielectric-dependent PBE0 edges for the vibrating glass. The channel is two mirrored halves, whose backs are capped with hydrogen and face each other across a gap.", "check_against_measurements": {"summary": "Barriers for holes were compared with 18 photoemission values from three groups, mostly of simple oxides on GaN. A change of insulator within one group's values was 0.63 eV off, against 1.03 eV for predicting no change, but among the metal oxides alone it was hardly better than predicting no change. Barriers for electrons failed the same check (1.6 eV off, no better than no change), and oxynitrides, the interface's own dipole and the other properties are unchecked.", "properties": {"barrier for holes": {"bar": "missed, with an error in a change of 0.63 eV, where 0.5 was allowed and predicting no change gives 1.03", "least_change_taken_as_resolved": "0.65 eV"}}, "failed": {"barrier for electrons": "an error in a change of 1.63 eV, against a bar of 0.50 and 1.60 for predicting no change"}}, "known_limit": "Against 12 measured cases on GaN and SiC, ten of this method's conduction edges were within about 0.8 eV, as often high as low. MgO's was about 3 eV too low, and that of an oxide of Al and Ti 1.5 eV too high. So a change in the barrier for electrons between insulators was no better than predicting none.", "caveats": ["By our own rule, a cell is partly crystallised if its cations' strongest Bragg peak is over half a perfect crystal's. Glassy ones have 0.15 to 0.4 of it, and some lie between.", "The hybrid's gaps of these glasses can miss those of real films by about 2 eV either way. Silica's is 9.9 eV against a measured 8.9 (Afanas'ev and Stesmans, 2000), and MgO's barriers on GaN are 2.3 eV for holes and 0.1 for electrons, against a measured 1.2 and 2.8 (Supardan and colleagues, 2019)."], "against_photoemission": "This very pair wasn't compared. In the check's TiO₂ on GaN, the insulator's conduction edge over the channel's valence edge is 0.53 eV above one group's measured value, and the barrier for holes is 0.34 eV above one group's measured value. Nitrogen moves the valence edge, and this design may miss by another amount.", "quench_ps": 13.8, "partly_crystallised": false, "strongest_bragg_peak_of_the_cations": 0.278, "barriers_ev": {"electrons": 0.582, "holes": 0.08}, "r2scan_gap_at_one_k_point_ev": 2.008, "largest_force_left_ev_angstrom": 0.09, "structure_from_learned_potential": {"lattice_angstrom": [[9.567, 5.524, 0.0], [-9.567, 5.524, 0.0], [0.0, 0.0, 46.039]], "sites_fractional": [["Ga", 0.9981, 0.5012, 0.6096], ["Ga", 0.1645, 0.8292, 0.6072], ["Ga", 0.9981, 0.9998, 0.6111], ["Ga", 0.1653, 0.3279, 0.6105], ["Ga", 0.3284, 0.6639, 0.6095], ["Ga", 0.3302, 0.1641, 0.6071], ["Ga", 0.5003, 0.4964, 0.6082], ["Ga", 0.6654, 0.8323, 0.6093], ["Ga", 0.5004, 0.0013, 0.6074], ["Ga", 0.6627, 0.3304, 0.6093], ["Ga", 0.8292, 0.6654, 0.6102], ["Ga", 0.8301, 0.1664, 0.6088], ["N", 0.1644, 0.6638, 0.5942], ["N", 0.3309, 0.9972, 0.5941], ["N", 0.1618, 0.1616, 0.5948], ["N", 0.3323, 0.4978, 0.5961], ["N", 0.4974, 0.831, 0.596], ["N", 0.4976, 0.3299, 0.5946], ["N", 0.6639, 0.6657, 0.595], ["N", 0.8331, 0.9996, 0.5959], ["N", 0.6664, 0.1678, 0.5942], ["N", 0.8292, 0.4988, 0.5961], ["N", 0.9972, 0.8328, 0.5967], ["N", 0.9998, 0.3337, 0.5967], ["Ga", 0.1666, 0.666, 0.5525], ["Ga", 0.3331, 0.9997, 0.5523], ["Ga", 0.1654, 0.1659, 0.5529], ["Ga", 0.3331, 0.4996, 0.5535], ["Ga", 0.4996, 0.8325, 0.5532], ["Ga", 0.5, 0.333, 0.5525], ["Ga", 0.6664, 0.6667, 0.5529], ["Ga", 0.8338, 1.0, 0.5533], ["Ga", 0.667, 0.1672, 0.5524], ["Ga", 0.8329, 0.5, 0.5534], ["Ga", 0.9993, 0.8337, 0.5535], ["Ga", 0.0005, 0.3337, 0.5537], ["N", 0.0, 0.5, 0.5391], ["N", 0.1667, 0.8333, 0.5391], ["N", 0.0, 0.0, 0.5391], ["N", 0.1667, 0.3333, 0.5391], ["N", 0.3333, 0.6667, 0.5391], ["N", 0.3333, 0.1667, 0.5391], ["N", 0.5, 0.5, 0.5391], ["N", 0.6667, 0.8333, 0.5391], ["N", 0.5, 0.0, 0.5391], ["N", 0.6667, 0.3333, 0.5391], ["N", 0.8333, 0.6667, 0.5391], ["N", 0.8333, 0.1667, 0.5391], ["Ga", 0.0, 0.5, 0.4966], ["Ga", 0.1667, 0.8333, 0.4966], ["Ga", 0.0, 0.0, 0.4966], ["Ga", 0.1667, 0.3333, 0.4966], ["Ga", 0.3333, 0.6667, 0.4966], ["Ga", 0.3333, 0.1667, 0.4966], ["Ga", 0.5, 0.5, 0.4966], ["Ga", 0.6667, 0.8333, 0.4966], ["Ga", 0.5, 0.0, 0.4966], ["Ga", 0.6667, 0.3333, 0.4966], ["Ga", 0.8333, 0.6667, 0.4966], ["Ga", 0.8333, 0.1667, 0.4966], ["N", 0.1667, 0.6667, 0.4827], ["N", 0.3333, 1.0, 0.4827], ["N", 0.1667, 0.1667, 0.4827], ["N", 0.3333, 0.5, 0.4827], ["N", 0.5, 0.8333, 0.4827], ["N", 0.5, 0.3333, 0.4827], ["N", 0.6667, 0.6667, 0.4827], ["N", 0.8333, 1.0, 0.4827], ["N", 0.6667, 0.1667, 0.4827], ["N", 0.8333, 0.5, 0.4827], ["N", 0.0, 0.8333, 0.4827], ["N", 1.0, 0.3333, 0.4827], ["Ga", 0.1667, 0.6667, 0.4402], ["Ga", 0.3333, 1.0, 0.4402], ["Ga", 0.1667, 0.1667, 0.4402], ["Ga", 0.3333, 0.5, 0.4402], ["Ga", 0.5, 0.8333, 0.4402], ["Ga", 0.5, 0.3333, 0.4402], ["Ga", 0.6667, 0.6667, 0.4402], ["Ga", 0.8333, 1.0, 0.4402], ["Ga", 0.6667, 0.1667, 0.4402], ["Ga", 0.8333, 0.5, 0.4402], ["Ga", 0.0, 0.8333, 0.4402], ["Ga", 1.0, 0.3333, 0.4402], ["N", 0.0, 0.5, 0.4263], ["N", 0.1667, 0.8333, 0.4263], ["N", 0.0, 0.0, 0.4263], ["N", 0.1667, 0.3333, 0.4263], ["N", 0.3333, 0.6667, 0.4263], ["N", 0.3333, 0.1667, 0.4263], ["N", 0.5, 0.5, 0.4263], ["N", 0.6667, 0.8333, 0.4263], ["N", 0.5, 0.0, 0.4263], ["N", 0.6667, 0.3333, 0.4263], ["N", 0.8333, 0.6667, 0.4263], ["N", 0.8333, 0.1667, 0.4263], ["Ga", 0.0, 0.5, 0.3838], ["Ga", 0.1667, 0.8333, 0.3838], ["Ga", 0.0, 0.0, 0.3838], ["Ga", 0.1667, 0.3333, 0.3838], ["Ga", 0.3333, 0.6667, 0.3838], ["Ga", 0.3333, 0.1667, 0.3838], ["Ga", 0.5, 0.5, 0.3838], ["Ga", 0.6667, 0.8333, 0.3838], ["Ga", 0.5, 0.0, 0.3838], ["Ga", 0.6667, 0.3333, 0.3838], ["Ga", 0.8333, 0.6667, 0.3838], ["Ga", 0.8333, 0.1667, 0.3838], ["N", 0.1667, 0.6667, 0.3699], ["N", 0.3333, 1.0, 0.3699], ["N", 0.1667, 0.1667, 0.3699], ["N", 0.3333, 0.5, 0.3699], ["N", 0.5, 0.8333, 0.3699], ["N", 0.5, 0.3333, 0.3699], ["N", 0.6667, 0.6667, 0.3699], ["N", 0.8333, 1.0, 0.3699], ["N", 0.6667, 0.1667, 0.3699], ["N", 0.8333, 0.5, 0.3699], ["N", 0.0, 0.8333, 0.3699], ["N", 1.0, 0.3333, 0.3699], ["H", 0.3333, 1.0, 0.3477], ["H", 0.1667, 0.1667, 0.3477], ["H", 0.3333, 0.5, 0.3477], ["H", 0.5, 0.8333, 0.3477], ["H", 0.6667, 0.6667, 0.3477], ["H", 0.6667, 0.1667, 0.3477], ["H", 0.8333, 0.5, 0.3477], ["H", 0.0, 0.8333, 0.3477], ["H", 1.0, 0.3333, 0.3477], ["Ga", 0.9979, 0.5028, 0.9989], ["Ga", 0.1658, 0.8346, 0.001], ["Ga", 0.9987, 0.0015, 0.0021], ["Ga", 0.1592, 0.3315, 0.0008], ["Ga", 0.3284, 0.6661, 0.0002], ["Ga", 0.3295, 0.1704, 0.9959], ["Ga", 0.4958, 0.504, 1.0], ["Ga", 0.6643, 0.8372, 0.0024], ["Ga", 0.4989, 0.0058, 0.9984], ["Ga", 0.6671, 0.3354, 0.9989], ["Ga", 0.8311, 0.6686, 0.004], ["Ga", 0.8292, 0.1698, 0.0014], ["N", 0.1632, 0.6671, 0.0145], ["N", 0.3312, 0.0056, 0.0124], ["N", 0.1668, 0.1683, 0.0141], ["N", 0.3274, 0.4983, 0.0139], ["N", 0.4946, 0.836, 0.0134], ["N", 0.4982, 0.3354, 0.0115], ["N", 0.6631, 0.6678, 0.0152], ["N", 0.8325, 0.004, 0.015], ["N", 0.664, 0.17, 0.0144], ["N", 0.8323, 0.5014, 0.0144], ["N", 0.9994, 0.8354, 0.0148], ["N", 0.9954, 0.3373, 0.0142], ["Ga", 0.1659, 0.6662, 0.0564], ["Ga", 0.3336, 0.0017, 0.0554], ["Ga", 0.168, 0.1673, 0.0563], ["Ga", 0.3326, 0.4998, 0.0563], ["Ga", 0.4986, 0.834, 0.0561], ["Ga", 0.4996, 0.3331, 0.0551], ["Ga", 0.6656, 0.6663, 0.0572], ["Ga", 0.8336, 0.0009, 0.057], ["Ga", 0.6661, 0.1671, 0.0564], ["Ga", 0.8335, 0.4991, 0.0565], ["Ga", 0.0007, 0.8339, 0.0571], ["Ga", 0.9996, 0.3343, 0.0565], ["N", 0.0, 0.5, 0.0703], ["N", 0.1667, 0.8333, 0.0703], ["N", 0.0, 0.0, 0.0703], ["N", 0.1667, 0.3333, 0.0703], ["N", 0.3333, 0.6667, 0.0703], ["N", 0.3333, 0.1667, 0.0703], ["N", 0.5, 0.5, 0.0703], ["N", 0.6667, 0.8333, 0.0703], ["N", 0.5, 0.0, 0.0703], ["N", 0.6667, 0.3333, 0.0703], ["N", 0.8333, 0.6667, 0.0703], ["N", 0.8333, 0.1667, 0.0703], ["Ga", 0.0, 0.5, 0.1128], ["Ga", 0.1667, 0.8333, 0.1128], ["Ga", 0.0, 0.0, 0.1128], ["Ga", 0.1667, 0.3333, 0.1128], ["Ga", 0.3333, 0.6667, 0.1128], ["Ga", 0.3333, 0.1667, 0.1128], ["Ga", 0.5, 0.5, 0.1128], ["Ga", 0.6667, 0.8333, 0.1128], ["Ga", 0.5, 0.0, 0.1128], ["Ga", 0.6667, 0.3333, 0.1128], ["Ga", 0.8333, 0.6667, 0.1128], ["Ga", 0.8333, 0.1667, 0.1128], ["N", 0.1667, 0.6667, 0.1267], ["N", 0.3333, 1.0, 0.1267], ["N", 0.1667, 0.1667, 0.1267], ["N", 0.3333, 0.5, 0.1267], ["N", 0.5, 0.8333, 0.1267], ["N", 0.5, 0.3333, 0.1267], ["N", 0.6667, 0.6667, 0.1267], ["N", 0.8333, 1.0, 0.1267], ["N", 0.6667, 0.1667, 0.1267], ["N", 0.8333, 0.5, 0.1267], ["N", 0.0, 0.8333, 0.1267], ["N", 1.0, 0.3333, 0.1267], ["Ga", 0.1667, 0.6667, 0.1692], ["Ga", 0.3333, 1.0, 0.1692], ["Ga", 0.1667, 0.1667, 0.1692], ["Ga", 0.3333, 0.5, 0.1692], ["Ga", 0.5, 0.8333, 0.1692], ["Ga", 0.5, 0.3333, 0.1692], ["Ga", 0.6667, 0.6667, 0.1692], ["Ga", 0.8333, 1.0, 0.1692], ["Ga", 0.6667, 0.1667, 0.1692], ["Ga", 0.8333, 0.5, 0.1692], ["Ga", 0.0, 0.8333, 0.1692], ["Ga", 1.0, 0.3333, 0.1692], ["N", 0.0, 0.5, 0.1831], ["N", 0.1667, 0.8333, 0.1831], ["N", 0.0, 0.0, 0.1831], ["N", 0.1667, 0.3333, 0.1831], ["N", 0.3333, 0.6667, 0.1831], ["N", 0.3333, 0.1667, 0.1831], ["N", 0.5, 0.5, 0.1831], ["N", 0.6667, 0.8333, 0.1831], ["N", 0.5, 0.0, 0.1831], ["N", 0.6667, 0.3333, 0.1831], ["N", 0.8333, 0.6667, 0.1831], ["N", 0.8333, 0.1667, 0.1831], ["Ga", 0.0, 0.5, 0.2256], ["Ga", 0.1667, 0.8333, 0.2256], ["Ga", 0.0, 0.0, 0.2256], ["Ga", 0.1667, 0.3333, 0.2256], ["Ga", 0.3333, 0.6667, 0.2256], ["Ga", 0.3333, 0.1667, 0.2256], ["Ga", 0.5, 0.5, 0.2256], ["Ga", 0.6667, 0.8333, 0.2256], ["Ga", 0.5, 0.0, 0.2256], ["Ga", 0.6667, 0.3333, 0.2256], ["Ga", 0.8333, 0.6667, 0.2256], ["Ga", 0.8333, 0.1667, 0.2256], ["N", 0.1667, 0.6667, 0.2396], ["N", 0.3333, 1.0, 0.2396], ["N", 0.1667, 0.1667, 0.2396], ["N", 0.3333, 0.5, 0.2396], ["N", 0.5, 0.8333, 0.2396], ["N", 0.5, 0.3333, 0.2396], ["N", 0.6667, 0.6667, 0.2396], ["N", 0.8333, 1.0, 0.2396], ["N", 0.6667, 0.1667, 0.2396], ["N", 0.8333, 0.5, 0.2396], ["N", 0.0, 0.8333, 0.2396], ["N", 1.0, 0.3333, 0.2396], ["H", 0.3333, 1.0, 0.2617], ["H", 0.1667, 0.1667, 0.2617], ["H", 0.3333, 0.5, 0.2617], ["H", 0.5, 0.8333, 0.2617], ["H", 0.6667, 0.6667, 0.2617], ["H", 0.6667, 0.1667, 0.2617], ["H", 0.8333, 0.5, 0.2617], ["H", 0.0, 0.8333, 0.2617], ["H", 1.0, 0.3333, 0.2617], ["Ti", 0.6783, 0.667, 0.6738], ["N", 0.5048, 0.7703, 0.7305], ["O", 0.1533, 0.8149, 0.9608], ["O", 0.8073, 0.681, 0.6493], ["Ti", 0.9686, 0.3401, 0.709], ["O", 0.5176, 0.4847, 0.6486], ["O", 0.9222, 0.166, 0.7019], ["O", 0.8252, 0.1613, 0.9608], ["O", 0.6888, 0.5379, 0.916], ["O", 0.5596, 0.3809, 0.8692], ["O", 0.5046, 0.5457, 0.8426], ["Ti", 0.3295, 0.9796, 0.6655], ["N", 0.6686, 0.9358, 0.7681], ["N", 0.8311, 0.8396, 0.9183], ["Ti", 0.5197, 0.1804, 0.872], ["O", 0.9859, 0.9605, 0.8111], ["Sn", 0.098, 0.72, 0.7467], ["N", 0.1864, 0.3035, 0.6503], ["Ti", 0.1377, 0.6482, 0.673], ["O", 0.0301, 0.368, 0.8689], ["O", 0.6425, 0.3113, 0.6496], ["O", 0.528, 0.2068, 0.8337], ["O", 0.7348, 0.7176, 0.8694], ["Sn", 0.3111, 0.4803, 0.6718], ["O", 0.6239, 0.4366, 0.7965], ["Ti", 0.6747, 0.7013, 0.9418], ["O", 0.2893, 0.4347, 0.7481], ["O", 0.0105, 0.3893, 0.7471], ["O", 0.6529, 0.5091, 0.6954], ["O", 0.7121, 0.3682, 0.9596], ["Ti", 0.0456, 0.7463, 0.8246], ["O", 0.1454, 0.4836, 0.6924], ["Ti", 0.2335, 0.9431, 0.8847], ["O", 0.3642, 0.3374, 0.6941], ["O", 0.9969, 0.998, 0.9616], ["Ti", 0.4556, 0.8315, 0.7639], ["O", 0.112, 0.2954, 0.9621], ["O", 0.4495, 0.743, 0.8], ["O", 0.9821, 0.6759, 0.9192], ["Ti", 0.7602, 0.5985, 0.783], ["O", 0.0039, 0.5398, 0.6485], ["O", 0.7126, 0.8332, 0.8186], ["O", 0.6423, 0.0014, 0.6915], ["Ti", 0.4062, 0.795, 0.889], ["O", 0.328, 0.2836, 0.8149], ["O", 0.3489, 0.1473, 0.8892], ["Ti", 0.3783, 0.5541, 0.9297], ["O", 0.2724, 0.6155, 0.9094], ["O", 0.0643, 0.5981, 0.8319], ["O", 0.7981, 0.149, 0.6484], ["Ti", 0.1346, 0.2396, 0.8113], ["O", 0.5721, 0.8455, 0.863], ["Sn", 0.6633, 0.1058, 0.9323], ["O", 0.4965, 0.5495, 0.9609], ["O", 0.3277, 0.6581, 0.8548], ["Ti", 0.9933, 0.1884, 0.8781], ["O", 0.0003, 0.0223, 0.6531], ["Ti", 0.0712, 0.9705, 0.7733], ["Ti", 0.1758, 0.4861, 0.7675], ["Ti", 0.8506, 0.8451, 0.8411], ["O", 0.6725, 0.6682, 0.7616], ["O", 0.0966, 0.8619, 0.8563], ["O", 0.4986, 0.0235, 0.647], ["O", 0.8262, 0.6733, 0.9626], ["Ti", 0.9859, 0.8428, 0.9341], ["O", 0.1217, 0.8343, 0.7915], ["Ti", 0.1496, 0.5038, 0.8435], ["O", 0.4893, 0.6442, 0.684], ["O", 0.2536, 0.816, 0.907], ["O", 0.9002, 0.928, 0.7584], ["O", 0.6772, 0.8362, 0.6495], ["Ti", 0.9802, 0.1436, 0.9431], ["O", 0.864, 0.989, 0.8647], ["Ti", 0.3617, 0.0548, 0.7273], ["O", 0.5626, 0.9144, 0.9126], ["Ti", 0.5319, 0.358, 0.677], ["O", 0.1331, 0.1659, 0.7114], ["O", 0.9963, 0.5256, 0.9579], ["O", 0.3408, 0.8433, 0.6919], ["O", 0.1368, 0.9778, 0.9142], ["O", 0.1077, 0.1937, 0.8491], ["Ti", 0.8266, 0.9884, 0.7906], ["O", 0.1614, 0.9287, 0.7428], ["Sn", 0.8221, 0.0058, 0.6739], ["O", 0.0544, 0.6663, 0.7047], ["Ti", 0.2672, 0.2689, 0.737], ["N", 0.0974, 0.196, 0.91], ["O", 0.2394, 0.0221, 0.6934], ["O", 0.1613, 0.1609, 0.7719], ["Ti", 0.1593, 0.6778, 0.9393], ["N", 0.5436, 0.677, 0.9094], ["Ti", 0.7165, 0.8887, 0.8937], ["O", 0.7992, 0.3156, 0.6963], ["O", 0.3196, 0.1407, 0.6472], ["Ti", 0.6936, 0.8194, 0.7414], ["Ti", 0.1797, 0.1546, 0.673], ["O", 0.5045, 0.1655, 0.6943], ["O", 0.1858, 0.8255, 0.6474], ["Ti", 0.5845, 0.5477, 0.8836], ["Ti", 0.6649, 0.178, 0.6744], ["O", 0.3736, 0.4039, 0.9096], ["O", 0.3164, 0.1954, 0.9561], ["N", 0.2413, 0.6743, 0.7613], ["N", 0.1702, 0.4271, 0.8087], ["O", 0.9027, 0.6126, 0.7619], ["Ti", 0.5025, 0.7101, 0.8335], ["O", 0.2991, 0.641, 0.6494], ["O", 0.5106, 0.0494, 0.9601], ["O", 0.8262, 0.0913, 0.9092], ["O", 0.4296, 0.9761, 0.7513], ["O", 0.2928, 0.6438, 0.9607], ["Ti", 0.5004, 0.3613, 0.8269], ["Ti", 0.2736, 0.2098, 0.9194], ["O", 0.7636, 0.8294, 0.7006], ["O", 0.6545, 0.2154, 0.899], ["O", 0.6728, 0.8353, 0.9629], ["O", 0.3957, 0.2122, 0.7438], ["Ti", 0.8205, 0.5264, 0.9392], ["Ti", 0.4931, 0.8167, 0.693], ["O", 0.409, 0.9698, 0.8705], ["O", 0.9394, 0.1663, 0.7992], ["O", 0.8569, 0.6853, 0.8192]]}, "structure_after_r2scan": {"lattice_angstrom": [[9.567, 5.524, 0.0], [-9.567, 5.524, 0.0], [0.0, 0.0, 46.039]], "sites_fractional": [["Ga", 0.0005, 0.5013, 0.6098], ["Ga", 0.1677, 0.8293, 0.6074], ["Ga", 0.0014, 0.0009, 0.6112], ["Ga", 0.1689, 0.328, 0.611], ["Ga", 0.3304, 0.6629, 0.6091], ["Ga", 0.3322, 0.1633, 0.6072], ["Ga", 0.5034, 0.4968, 0.6084], ["Ga", 0.6682, 0.8334, 0.6096], ["Ga", 0.5037, 0.0019, 0.6075], ["Ga", 0.6658, 0.3311, 0.6093], ["Ga", 0.8325, 0.6666, 0.6099], ["Ga", 0.8333, 0.1671, 0.6088], ["N", 0.1663, 0.6636, 0.5941], ["N", 0.3339, 0.997, 0.5941], ["N", 0.1646, 0.1619, 0.5948], ["N", 0.3353, 0.4975, 0.5959], ["N", 0.4999, 0.8312, 0.5961], ["N", 0.5, 0.3299, 0.5948], ["N", 0.6665, 0.6667, 0.5951], ["N", 0.8359, 0.0002, 0.5959], ["N", 0.6693, 0.1686, 0.5943], ["N", 0.832, 0.4996, 0.5961], ["N", 0.0008, 0.834, 0.5967], ["N", 0.0032, 0.3343, 0.5968], ["Ga", 0.1666, 0.666, 0.5525], ["Ga", 0.3334, 0.9996, 0.5524], ["Ga", 0.1657, 0.166, 0.553], ["Ga", 0.3334, 0.4994, 0.5535], ["Ga", 0.4999, 0.8326, 0.5533], ["Ga", 0.5003, 0.333, 0.5527], ["Ga", 0.6666, 0.6669, 0.553], ["Ga", 0.8341, 0.0001, 0.5534], ["Ga", 0.6673, 0.1674, 0.5525], ["Ga", 0.8332, 0.5001, 0.5535], ["Ga", 0.9998, 0.834, 0.5536], ["Ga", 0.001, 0.3339, 0.5538], ["N", 0.0, 0.5, 0.5391], ["N", 0.1667, 0.8333, 0.5391], ["N", 0.0, 0.0, 0.5391], ["N", 0.1667, 0.3333, 0.5391], ["N", 0.3333, 0.6667, 0.5391], ["N", 0.3333, 0.1667, 0.5391], ["N", 0.5, 0.5, 0.5391], ["N", 0.6667, 0.8333, 0.5391], ["N", 0.5, 0.0, 0.5391], ["N", 0.6667, 0.3333, 0.5391], ["N", 0.8333, 0.6667, 0.5391], ["N", 0.8333, 0.1667, 0.5391], ["Ga", 0.0, 0.5, 0.4966], ["Ga", 0.1667, 0.8333, 0.4966], ["Ga", 0.0, 0.0, 0.4966], ["Ga", 0.1667, 0.3333, 0.4966], ["Ga", 0.3333, 0.6667, 0.4966], ["Ga", 0.3333, 0.1667, 0.4966], ["Ga", 0.5, 0.5, 0.4966], ["Ga", 0.6667, 0.8333, 0.4966], ["Ga", 0.5, 0.0, 0.4966], ["Ga", 0.6667, 0.3333, 0.4966], ["Ga", 0.8333, 0.6667, 0.4966], ["Ga", 0.8333, 0.1667, 0.4966], ["N", 0.1667, 0.6667, 0.4827], ["N", 0.3333, 1.0, 0.4827], ["N", 0.1667, 0.1667, 0.4827], ["N", 0.3333, 0.5, 0.4827], ["N", 0.5, 0.8333, 0.4827], ["N", 0.5, 0.3333, 0.4827], ["N", 0.6667, 0.6667, 0.4827], ["N", 0.8333, 1.0, 0.4827], ["N", 0.6667, 0.1667, 0.4827], ["N", 0.8333, 0.5, 0.4827], ["N", 0.0, 0.8333, 0.4827], ["N", 1.0, 0.3333, 0.4827], ["Ga", 0.1667, 0.6667, 0.4402], ["Ga", 0.3333, 1.0, 0.4402], ["Ga", 0.1667, 0.1667, 0.4402], ["Ga", 0.3333, 0.5, 0.4402], ["Ga", 0.5, 0.8333, 0.4402], ["Ga", 0.5, 0.3333, 0.4402], ["Ga", 0.6667, 0.6667, 0.4402], ["Ga", 0.8333, 1.0, 0.4402], ["Ga", 0.6667, 0.1667, 0.4402], ["Ga", 0.8333, 0.5, 0.4402], ["Ga", 0.0, 0.8333, 0.4402], ["Ga", 1.0, 0.3333, 0.4402], ["N", 0.0, 0.5, 0.4263], ["N", 0.1667, 0.8333, 0.4263], ["N", 0.0, 0.0, 0.4263], ["N", 0.1667, 0.3333, 0.4263], ["N", 0.3333, 0.6667, 0.4263], ["N", 0.3333, 0.1667, 0.4263], ["N", 0.5, 0.5, 0.4263], ["N", 0.6667, 0.8333, 0.4263], ["N", 0.5, 0.0, 0.4263], ["N", 0.6667, 0.3333, 0.4263], ["N", 0.8333, 0.6667, 0.4263], ["N", 0.8333, 0.1667, 0.4263], ["Ga", 0.0, 0.5, 0.3838], ["Ga", 0.1667, 0.8333, 0.3838], ["Ga", 0.0, 0.0, 0.3838], ["Ga", 0.1667, 0.3333, 0.3838], ["Ga", 0.3333, 0.6667, 0.3838], ["Ga", 0.3333, 0.1667, 0.3838], ["Ga", 0.5, 0.5, 0.3838], ["Ga", 0.6667, 0.8333, 0.3838], ["Ga", 0.5, 0.0, 0.3838], ["Ga", 0.6667, 0.3333, 0.3838], ["Ga", 0.8333, 0.6667, 0.3838], ["Ga", 0.8333, 0.1667, 0.3838], ["N", 0.1667, 0.6667, 0.3699], ["N", 0.3333, 1.0, 0.3699], ["N", 0.1667, 0.1667, 0.3699], ["N", 0.3333, 0.5, 0.3699], ["N", 0.5, 0.8333, 0.3699], ["N", 0.5, 0.3333, 0.3699], ["N", 0.6667, 0.6667, 0.3699], ["N", 0.8333, 1.0, 0.3699], ["N", 0.6667, 0.1667, 0.3699], ["N", 0.8333, 0.5, 0.3699], ["N", 0.0, 0.8333, 0.3699], ["N", 1.0, 0.3333, 0.3699], ["H", 0.3333, 1.0, 0.3477], ["H", 0.1667, 0.1667, 0.3477], ["H", 0.3333, 0.5, 0.3477], ["H", 0.5, 0.8333, 0.3477], ["H", 0.6667, 0.6667, 0.3477], ["H", 0.6667, 0.1667, 0.3477], ["H", 0.8333, 0.5, 0.3477], ["H", 0.0, 0.8333, 0.3477], ["H", 1.0, 0.3333, 0.3477], ["Ga", 0.0007, 0.5024, 0.9989], ["Ga", 0.1692, 0.834, 0.0011], ["Ga", 0.0015, 0.001, 0.0023], ["Ga", 0.1602, 0.3293, 0.0005], ["Ga", 0.33, 0.6641, 0.9997], ["Ga", 0.3318, 0.1696, 0.9968], ["Ga", 0.4984, 0.5037, 0.9998], ["Ga", 0.6665, 0.8363, 0.0018], ["Ga", 0.5009, 0.0048, 0.9985], ["Ga", 0.67, 0.3354, 0.9992], ["Ga", 0.8334, 0.6679, 0.0039], ["Ga", 0.8309, 0.1688, 0.0013], ["N", 0.166, 0.6664, 0.0145], ["N", 0.3338, 0.0049, 0.0127], ["N", 0.1688, 0.1677, 0.0145], ["N", 0.3292, 0.4968, 0.0137], ["N", 0.4967, 0.8344, 0.0131], ["N", 0.501, 0.3357, 0.0117], ["N", 0.6656, 0.6676, 0.0151], ["N", 0.8345, 0.0031, 0.0149], ["N", 0.6659, 0.1692, 0.0144], ["N", 0.8353, 0.5017, 0.0146], ["N", 0.0021, 0.8344, 0.0148], ["N", 0.9971, 0.3364, 0.0141], ["Ga", 0.1662, 0.6661, 0.0564], ["Ga", 0.334, 0.0016, 0.0555], ["Ga", 0.1681, 0.1673, 0.0564], ["Ga", 0.3326, 0.4995, 0.0561], ["Ga", 0.4989, 0.8337, 0.0559], ["Ga", 0.4999, 0.3332, 0.0552], ["Ga", 0.6659, 0.6664, 0.057], ["Ga", 0.8336, 0.0007, 0.0569], ["Ga", 0.6663, 0.167, 0.0563], ["Ga", 0.8339, 0.4993, 0.0566], ["Ga", 0.001, 0.8338, 0.057], ["Ga", 0.9997, 0.3343, 0.0563], ["N", 0.0, 0.5, 0.0703], ["N", 0.1667, 0.8333, 0.0703], ["N", 0.0, 0.0, 0.0703], ["N", 0.1667, 0.3333, 0.0703], ["N", 0.3333, 0.6667, 0.0703], ["N", 0.3333, 0.1667, 0.0703], ["N", 0.5, 0.5, 0.0703], ["N", 0.6667, 0.8333, 0.0703], ["N", 0.5, 0.0, 0.0703], ["N", 0.6667, 0.3333, 0.0703], ["N", 0.8333, 0.6667, 0.0703], ["N", 0.8333, 0.1667, 0.0703], ["Ga", 0.0, 0.5, 0.1128], ["Ga", 0.1667, 0.8333, 0.1128], ["Ga", 0.0, 0.0, 0.1128], ["Ga", 0.1667, 0.3333, 0.1128], ["Ga", 0.3333, 0.6667, 0.1128], ["Ga", 0.3333, 0.1667, 0.1128], ["Ga", 0.5, 0.5, 0.1128], ["Ga", 0.6667, 0.8333, 0.1128], ["Ga", 0.5, 0.0, 0.1128], ["Ga", 0.6667, 0.3333, 0.1128], ["Ga", 0.8333, 0.6667, 0.1128], ["Ga", 0.8333, 0.1667, 0.1128], ["N", 0.1667, 0.6667, 0.1267], ["N", 0.3333, 1.0, 0.1267], ["N", 0.1667, 0.1667, 0.1267], ["N", 0.3333, 0.5, 0.1267], ["N", 0.5, 0.8333, 0.1267], ["N", 0.5, 0.3333, 0.1267], ["N", 0.6667, 0.6667, 0.1267], ["N", 0.8333, 1.0, 0.1267], ["N", 0.6667, 0.1667, 0.1267], ["N", 0.8333, 0.5, 0.1267], ["N", 0.0, 0.8333, 0.1267], ["N", 1.0, 0.3333, 0.1267], ["Ga", 0.1667, 0.6667, 0.1692], ["Ga", 0.3333, 1.0, 0.1692], ["Ga", 0.1667, 0.1667, 0.1692], ["Ga", 0.3333, 0.5, 0.1692], ["Ga", 0.5, 0.8333, 0.1692], ["Ga", 0.5, 0.3333, 0.1692], ["Ga", 0.6667, 0.6667, 0.1692], ["Ga", 0.8333, 1.0, 0.1692], ["Ga", 0.6667, 0.1667, 0.1692], ["Ga", 0.8333, 0.5, 0.1692], ["Ga", 0.0, 0.8333, 0.1692], ["Ga", 1.0, 0.3333, 0.1692], ["N", 0.0, 0.5, 0.1831], ["N", 0.1667, 0.8333, 0.1831], ["N", 0.0, 0.0, 0.1831], ["N", 0.1667, 0.3333, 0.1831], ["N", 0.3333, 0.6667, 0.1831], ["N", 0.3333, 0.1667, 0.1831], ["N", 0.5, 0.5, 0.1831], ["N", 0.6667, 0.8333, 0.1831], ["N", 0.5, 0.0, 0.1831], ["N", 0.6667, 0.3333, 0.1831], ["N", 0.8333, 0.6667, 0.1831], ["N", 0.8333, 0.1667, 0.1831], ["Ga", 0.0, 0.5, 0.2256], ["Ga", 0.1667, 0.8333, 0.2256], ["Ga", 0.0, 0.0, 0.2256], ["Ga", 0.1667, 0.3333, 0.2256], ["Ga", 0.3333, 0.6667, 0.2256], ["Ga", 0.3333, 0.1667, 0.2256], ["Ga", 0.5, 0.5, 0.2256], ["Ga", 0.6667, 0.8333, 0.2256], ["Ga", 0.5, 0.0, 0.2256], ["Ga", 0.6667, 0.3333, 0.2256], ["Ga", 0.8333, 0.6667, 0.2256], ["Ga", 0.8333, 0.1667, 0.2256], ["N", 0.1667, 0.6667, 0.2396], ["N", 0.3333, 1.0, 0.2396], ["N", 0.1667, 0.1667, 0.2396], ["N", 0.3333, 0.5, 0.2396], ["N", 0.5, 0.8333, 0.2396], ["N", 0.5, 0.3333, 0.2396], ["N", 0.6667, 0.6667, 0.2396], ["N", 0.8333, 1.0, 0.2396], ["N", 0.6667, 0.1667, 0.2396], ["N", 0.8333, 0.5, 0.2396], ["N", 0.0, 0.8333, 0.2396], ["N", 1.0, 0.3333, 0.2396], ["H", 0.3333, 1.0, 0.2617], ["H", 0.1667, 0.1667, 0.2617], ["H", 0.3333, 0.5, 0.2617], ["H", 0.5, 0.8333, 0.2617], ["H", 0.6667, 0.6667, 0.2617], ["H", 0.6667, 0.1667, 0.2617], ["H", 0.8333, 0.5, 0.2617], ["H", 0.0, 0.8333, 0.2617], ["H", 1.0, 0.3333, 0.2617], ["Ti", 0.6871, 0.6711, 0.6736], ["N", 0.5215, 0.7732, 0.7307], ["O", 0.1632, 0.8146, 0.961], ["O", 0.8149, 0.6849, 0.649], ["Ti", 0.9801, 0.345, 0.7092], ["O", 0.5261, 0.4877, 0.6486], ["O", 0.9387, 0.1728, 0.7011], ["O", 0.8233, 0.1538, 0.9609], ["O", 0.7036, 0.5356, 0.9152], ["O", 0.5637, 0.3788, 0.8692], ["O", 0.5297, 0.5537, 0.8415], ["Ti", 0.3384, 0.9775, 0.6653], ["N", 0.6874, 0.94, 0.7677], ["N", 0.8392, 0.8396, 0.9184], ["Ti", 0.5248, 0.1853, 0.8724], ["O", 0.0099, 0.97, 0.811], ["Sn", 0.1165, 0.7242, 0.7466], ["N", 0.197, 0.3046, 0.6505], ["Ti", 0.1451, 0.6468, 0.6723], ["O", 0.0469, 0.3741, 0.8694], ["O", 0.6517, 0.3162, 0.6497], ["O", 0.5354, 0.2049, 0.8338], ["O", 0.7632, 0.7213, 0.8684], ["Sn", 0.3197, 0.4817, 0.6719], ["O", 0.6452, 0.4372, 0.7967], ["Ti", 0.6815, 0.6967, 0.9417], ["O", 0.3023, 0.4383, 0.7472], ["O", 0.0238, 0.3919, 0.7474], ["O", 0.6618, 0.5151, 0.6956], ["O", 0.7174, 0.3674, 0.9602], ["Ti", 0.0602, 0.7485, 0.824], ["O", 0.1559, 0.4857, 0.6926], ["Ti", 0.2365, 0.9442, 0.8843], ["O", 0.3727, 0.3372, 0.6938], ["O", 0.0014, 0.9937, 0.9621], ["Ti", 0.4764, 0.8386, 0.7639], ["O", 0.1084, 0.2854, 0.9624], ["O", 0.4696, 0.7457, 0.7993], ["O", 0.992, 0.6748, 0.9196], ["Ti", 0.7774, 0.5999, 0.7827], ["O", 0.0069, 0.536, 0.6489], ["O", 0.7368, 0.842, 0.8188], ["O", 0.6555, 0.0091, 0.6918], ["Ti", 0.4117, 0.8015, 0.8865], ["O", 0.3444, 0.2899, 0.8148], ["O", 0.3521, 0.1463, 0.8896], ["Ti", 0.3849, 0.5552, 0.9295], ["O", 0.29, 0.6272, 0.9084], ["O", 0.0765, 0.5992, 0.8315], ["O", 0.8074, 0.1536, 0.6484], ["Ti", 0.1515, 0.2431, 0.8116], ["O", 0.5871, 0.8485, 0.8626], ["Sn", 0.6622, 0.0953, 0.9321], ["O", 0.505, 0.5491, 0.9607], ["O", 0.3431, 0.6617, 0.8535], ["Ti", 0.0052, 0.1908, 0.8772], ["O", 0.0081, 0.026, 0.6531], ["Ti", 0.0895, 0.9746, 0.7735], ["Ti", 0.1903, 0.489, 0.7672], ["Ti", 0.8771, 0.8562, 0.8416], ["O", 0.6879, 0.6709, 0.7622], ["O", 0.0952, 0.8624, 0.8561], ["O", 0.5081, 0.0263, 0.6471], ["O", 0.8326, 0.6707, 0.9625], ["Ti", 0.9915, 0.8412, 0.9345], ["O", 0.142, 0.8412, 0.7916], ["Ti", 0.1636, 0.5059, 0.8431], ["O", 0.4976, 0.6473, 0.6835], ["O", 0.2555, 0.816, 0.9061], ["O", 0.9173, 0.9288, 0.7586], ["O", 0.6844, 0.8416, 0.6498], ["Ti", 0.9779, 0.1352, 0.9432], ["O", 0.8774, 0.9923, 0.8652], ["Ti", 0.3771, 0.0602, 0.7274], ["O", 0.5626, 0.9043, 0.9123], ["Ti", 0.5431, 0.3627, 0.6772], ["O", 0.1444, 0.1621, 0.7122], ["O", 0.0029, 0.5255, 0.9581], ["O", 0.3541, 0.8441, 0.6916], ["O", 0.1423, 0.9753, 0.9146], ["O", 0.1246, 0.1962, 0.8497], ["Ti", 0.8452, 0.9923, 0.7907], ["O", 0.1794, 0.9321, 0.7426], ["Sn", 0.8324, 0.0115, 0.6738], ["O", 0.0689, 0.6685, 0.7049], ["Ti", 0.2797, 0.2709, 0.7372], ["N", 0.0933, 0.1828, 0.9103], ["O", 0.2543, 0.0247, 0.6935], ["O", 0.1753, 0.1655, 0.7718], ["Ti", 0.1665, 0.6804, 0.9384], ["N", 0.5588, 0.6675, 0.908], ["Ti", 0.726, 0.8895, 0.8937], ["O", 0.8109, 0.3204, 0.6967], ["O", 0.3219, 0.135, 0.6469], ["Ti", 0.7121, 0.8221, 0.7418], ["Ti", 0.1893, 0.1549, 0.6736], ["O", 0.5182, 0.1738, 0.6944], ["O", 0.1937, 0.8232, 0.6473], ["Ti", 0.6131, 0.5595, 0.8823], ["Ti", 0.677, 0.1845, 0.6747], ["O", 0.3554, 0.394, 0.9133], ["O", 0.3186, 0.1886, 0.957], ["N", 0.2581, 0.6783, 0.7617], ["N", 0.1861, 0.4297, 0.8085], ["O", 0.922, 0.6161, 0.7618], ["Ti", 0.5213, 0.714, 0.833], ["O", 0.3008, 0.6358, 0.6488], ["O", 0.5112, 0.0393, 0.9599], ["O", 0.825, 0.0857, 0.9093], ["O", 0.4487, 0.981, 0.7504], ["O", 0.295, 0.6369, 0.9603], ["Ti", 0.5173, 0.3637, 0.8267], ["Ti", 0.2721, 0.2021, 0.9206], ["O", 0.774, 0.8341, 0.7003], ["O", 0.6547, 0.2093, 0.8997], ["O", 0.6771, 0.8309, 0.9625], ["O", 0.4107, 0.2172, 0.7441], ["Ti", 0.8298, 0.5226, 0.9395], ["Ti", 0.5082, 0.8218, 0.6936], ["O", 0.4117, 0.9683, 0.8697], ["O", 0.9536, 0.169, 0.8004], ["O", 0.875, 0.6923, 0.8177]]}, "definitions": "The barrier for holes is the channel's valence edge less the insulator's, and that for electrons is the insulator's conduction edge less the channel's. By our own rule, the glass's valence edge passes over one filled level for every 20 anions, which in oxides usually puts it 0.2 to 0.7 eV under the highest, and with nitrogen can put it further. Its conduction edge passes over up to as many empty levels that are spread over fewer than ten atoms.", "run_times": ["r²SCAN and HSE06 on the channel's crystal (4 atoms): 11 s on 16 vCPUs (Intel Xeon).", "melt, quench and vibrations of the glass with PET-MAD, 6 runs (107 atoms): 1,695 to 3,002 s each on 4 vCPUs (AMD EPYC).", "r²SCAN relaxation of the glass in the DFT code, 6 runs (107 atoms): 358 to 1,811 s each on 16 vCPUs (Intel Xeon).", "levels of the glass in the DFT code, once with HSE06 and twice with dielectric-dependent PBE0, 6 runs (107 atoms): 450 to 1,489 s each on 16 vCPUs (Intel Xeon).", "melt and quench of the insulator on the channel with PET-MAD, 10 runs (290 atoms): 1,040 to 1,725 s each on 16 vCPUs (AMD EPYC).", "r²SCAN relaxation of the stack in the DFT code, 10 runs (380 atoms): 795 to 1,694 s each on 16 vCPUs (Intel Xeon)."]}